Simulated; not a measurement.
{"title": "A matched pair for the selective deposition of Ru: RuCpEt(CO)₂, with SiMe₂(NMe₂)₂ as the inhibitor, on TiN(100) and on Si₃N₄", "precursor": "RuCpEt(CO)₂ [dicarbonyl(cyclopentadienyl)(ethyl)ruthenium]", "inhibitor": "SiMe₂(NMe₂)₂ [bis(dimethylamino)dimethylsilane]", "co-reactant": "H₂ [hydrogen]", "series": ["Selective deposition: each precursor, after SiMe₂(NMe₂)₂ [bis(dimethylamino)dimethylsilane], on two surfaces. The first is bare TiN(100), and the second is amorphous Si₃N₄ with 4.3 NH₂ and 4.3 NH per nm²", "Selective deposition: RuCpEt(CO)₂ [dicarbonyl(cyclopentadienyl)(ethyl)ruthenium], after each inhibitor, on two surfaces. The first is bare TiN(100), and the second is amorphous Si₃N₄ with 4.3 NH₂ and 4.3 NH per nm²"], "method": "Plane-wave PAW DFT, on periodic slabs. Learned potentials quenched any glass and proposed the poses and paths, and r²SCAN+rVV10 refined the lowest, so it gives the structures, bond lengths and charges. The other functionals' energies are single points on those structures, with hybrids only where the slab has a gap. A lower pose or path may exist, and only a few sorts of first reaction were searched. On a layer those were up to three sorts at what is left of the surface, and one attack on the inhibitor.", "known_errors": "Such calculations failed our test of whether they predict a measured selectivity. A kinetic rule, which we fixed beforehand, turned their energies into a call of growth on one surface, on the other, or with no selectivity. It was right for 22 of 50 published cases (44%), where always saying “no selectivity” is right for 25. Of the 25 selective cases it got 6 and had 3 backwards, and it called 9 of the other 25 selective. Where all the functionals agreed it was right for 19 of 38. On 24 further cases it got 11, as does that same guess. This tests the slabs, the energies and that rule together, and says nothing of any one energy's accuracy. The simpler comparisons of rates that are given here weren't tested themselves, and neither they nor the methods' agreement should be read as a forecast of whether or where a film grows. Each surface is one small, ideal patch, which is taken to stay as it is. A rate is that of the most reactive site that was found, however scarce, so a face with few such sites can seem as reactive as one with many. Steps, grain boundaries, dirt, later reactions, the precursor's decomposition in the gas and the growth of nuclei are left out, so a ratio of first steps' rates isn't a film's selectivity. This method's transition states missed our check against measurements: r²SCAN+rVV10 put 18 of 19, mostly of small molecules on silicon and metals, lower against the gas than experiments do, and was off by 0.38 eV on average (76% of their mean size, or 3.7 decades in a rate at 250 °C), and rev-vdW-DF2 by 0.30 eV (59%). A second check judged r²SCAN+rVV10's mean errors by pass marks that we fixed beforehand. Its measurements are mostly of small molecules, and its desorptions mostly of weakly bound ones, near 200 K. The 55 free-energy barriers to desorption from metals were 22% off, mostly too high, which passes, but is no better than guessing one value for all (rev-vdW-DF2 was 30% off, mostly too low, and misses). Without Au and Ag r²SCAN+rVV10's error is 32%, which would miss. The 31 on bare oxides and graphite were 18% off, which passes (rev-vdW-DF2 was 29% off, and misses). The 20 prefactors of desorption were 1.5 decades off, mostly too high, which only just passes, but is no better than guessing one value for all. The 16 free-energy barriers to a first reaction on metals were 26% off, mostly too low, which misses (rev-vdW-DF2 was 26% off, mostly too low, and misses). The 14 free-energy barriers to a layer's decomposition on metals were 51% off, mostly too high, which misses, and is no better than guessing one value for all (rev-vdW-DF2 was 50% off, and misses). The worst was four times too high, in a perfect layer that left its fragments no free site, and 3 more layers gave no value. The 10 chances that a precursor reacts at a collision were 4.2 decades off, too high in 8, which misses, and is no better than guessing one value for all (rev-vdW-DF2 was 4.0 decades off, too high in 8, and misses). About half of those references are our estimates from the dose that saturates a face, whereas the calculation is for its best site. The 12 chances that H₂ or CH₄ reacts at a collision with a metal were 1.6 decades off, too high in 12, which passes (rev-vdW-DF2 was 1.0 decades off, too high in 10, and passes). The 43 full layers' densities were 27% off, which misses. On metals the outcome was right for 42 of 43 molecules that react on heating, and 18 of 27 that leave whole, which misses. Another 5 of its slowest cases hadn't ended. No rate was checked for a precursor of Mo, Ru or Hf, on a native oxide, or for any precursor on a layer. The Si₃N₄ slab isn't in its lowest form. The values here count from the slab as it was prepared, unless they say otherwise.", "definitions": "Energies are electronic ones, in eV, with no zero-point term. A binding energy, a top and a reaction energy count from the surface and the molecule apart, and are negative where they lie lower. A reaction's top is its highest saddle, or what stands in for one, and its products may lie higher still. Its barrier is that top above the whole molecule's bound state, as it's given. No barrier was searched between that state and the gas or a path's start, so the desorption barrier is taken as the binding's size. A reaction's values are those of the site where its path was followed, and its product may lie lower at another. A table of the fastest reaction's rates takes each method's own fastest at each temperature. But on a layer each reaction's way in from the gas was followed too, and gives the top where it's the harder step. A layer's loss counts from the intact layer, with any co-reactant apart. It's that of one of the better-held molecules, so a weaker one may go sooner, and the last ones later. A method that has no value for it is given r²SCAN+rVV10's in the fates. Those and the uptakes are a freshly dosed layer's, before any co-reactant. A star marks what is bound to the surface, and ·H a molecule or ligand that has taken up a hydrogen.", "rates": {"about": "Rates are by transition-state theory, from each named method's energies on r²SCAN+rVV10's structures, with a value for each temperature. The spread is the range of the methods' logarithms. rev-vdW-DF2 and optB88-vdW are close kin, so their agreement shows little. Gases are ideal, with their translation, rigid rotation, symmetry number and spin. Calculated vibrations are r²SCAN+rVV10's harmonic ones, of the whole molecule and of the surface's light atoms that it engages. A small imaginary one counts as real, and any under 50 cm⁻¹ is raised to that. Estimated vibrations come from a rule of ours, which turns a gas's rigid motions into soft vibrations and is fitted to calculated ones, so their prefactors are only typical ones. On 919 calculated states, most of them outside that fit, it misses the free energy's thermal part by 12% on average (about 13-fold in a rate at 280 °C), and by far more with bulky ligands, so it's shifted to match a like calculated state where there is one. For a bulky precursor that is bonded or reacting on an insulator's layer, that shift instead comes from fits of ours to how tightly its structure is held, made on about 4,000 calculated states. With each face left out in turn, they miss those states' thermal part by 5% on average (about threefold in a rate at 250 °C). They're less sure in the most crowded states, and at a top that is no saddle. On a conductor's layer the same fits are used, and are less sure, since they were made on insulators. They're corrected there by half of their mean miss on the clean face, for that precursor or else for others. Every site is taken to cover 0.2 nm², to match the calculated one, to ignore its neighbours and to trap each molecule that strikes it while it's empty. Desorption follows from that by detailed balance. “At once” marks a constant over kT/h, about 10¹³ s⁻¹, where this theory fails and no spread is given. A reaction's rate is how fast an unreacted site is converted for good, if that were its only reaction. A product can fall back until its by-product leaves, or until a further step uses it up, which is assumed to take a second. Only the time that a site spends unreacted is counted, so a rate can exceed that step's. A layer's group that leaves as a molecule counts as lost only once it's in the gas. An H atom that splits off an arriving molecule on a metal is assumed not to return. The rate includes the wait for a molecule, so it can't exceed the collisions, and methods that all reach that limit may still differ on the barrier. Tunnelling, other conformers and a weakly bound molecule's free gliding are left out, so the spread isn't the whole error. These are single steps on an ideal face, and not rates of growth.", "celsius": [150, 250, 350], "pressures_Pa": {"inhibitor": 100, "co-reactant": 100}}, "surfaces": {"TiN(100)": {"is": "bare TiN(100)", "work_function_eV": {"r²SCAN+rVV10": 2.79}}, "Si₃N₄": {"is": "amorphous Si₃N₄ with 4.3 NH₂ and 4.3 NH per nm²", "note": "This is one patch of 1.2 nm² of one glass, whose sites differ from each other and from other patches'. Its top has tetrahedra that share an edge, which may be unusually reactive.", "slab's_band_edges_from_the_vacuum_eV": {"r²SCAN+rVV10": {"highest_filled": -4.53, "lowest_empty": -0.76}, "HSE06-D3(BJ)": {"highest_filled": -5.15, "lowest_empty": -0.75}}}}, "precursor_on_the_clean_surfaces": {"TiN(100)": {"cell": "1.16 nm², 104 atoms before the gas, 3×3 k-points and 540 eV", "whole_molecule": {"held_by": "4 bonds between its C and the face's Ti and 2 bonds between its O and the face's Ti", "shortest_distances_Å": {"its C to the face's Ti": 2.24, "its O to the face's Ti": 2.13}, "its_most_stretched_bond": "C–O, by 7%", "bader_charge_of_the_bound_molecule_e": -1.21, "binding_energy_eV": {"r²SCAN+rVV10": -1.76, "rev-vdW-DF2": -1.28, "optB88-vdW": -1.52, "spread": "0.48 eV (27%)"}, "vibrations": "calculated", "desorption": {"log10_prefactor_per_second_at_250_C": 19.5, "log10_rate_constant_per_second": {"r²SCAN+rVV10": [-1.1, 2.9, 5.5], "rev-vdW-DF2": [4.6, 7.5, 9.4], "optB88-vdW": [5.1, 7.4]}}}, "fastest_reaction_by_r²SCAN+rVV10_at_250_C": {"equation": "RuCpEt(CO)₂ → Ru(C₅H₅)(CO)₂* + Et*", "doubts": ["Some of these results are doubtful; see the notes after them."], "sort": "scission of its Ru–Et bond", "lengths_at_its_top_Å": {"Ru–C, parting": 2.69}, "bader_charge_of_the_gas's_atoms_at_its_end_e": -1.23, "barrier_eV": {"r²SCAN+rVV10": 1.43, "rev-vdW-DF2": 1.22, "optB88-vdW": 1.23, "spread": "0.21 eV (15%)"}, "top_eV": {"r²SCAN+rVV10": -0.33, "rev-vdW-DF2": -0.06, "optB88-vdW": -0.29, "spread": "0.27 eV (82%)"}, "vibrations": "calculated", "log10_prefactor_per_second_at_250_C": 15.3, "notes_on_the_results": {"doubts": ["Its reaction energy is that of a lower form of the product, to which no way was calculated."]}}, "log10_rate_of_the_fastest_reaction_per_site_per_second": {"rev-vdW-DF2": [0.1, 0.1, -0.3], "optB88-vdW": [0.6, 2.4, 1.9]}, "other_reactions": [{"equation": "RuCpEt(CO)₂ → RuC₉H₁₀O₂*, with new covalent bonds", "doubts": ["Some of these results are doubtful; see the notes after them."], "notes_on_the_results": {"doubts": ["At 250 °C its product mostly falls back.", "Its saddle is very loose, or another motion's."]}}, {"equation": "RuCpEt(CO)₂ → Ru(C₅H₅)Et(CO)* + CO*", "doubts": ["Some of these results are doubtful; see the notes after them."], "notes_on_the_results": {"doubts": ["At 250 °C its product mostly falls back.", "Its reaction energy is that of a lower form of the product, to which no way was calculated."]}}, {"equation": "RuCpEt(CO)₂ → C₉H₉O₂Ru* + H*, by C–H scission, with the H going to the face's N", "r²SCAN+rVV10": {"top_eV": -0.11}, "notes_on_the_results": {"doubts": ["At 250 °C its product mostly falls back."]}}]}, "Si₃N₄": {"cell": "1.16 nm², 105 atoms before the gas, 1×1 k-points and 540 eV", "doubts": ["Some of these results are doubtful; see the notes after them."], "whole_molecule": {"held_by": "no bond or hydrogen bond, going by distances", "shortest_distances_Å": {"its C to the face's H": 2.48}, "bader_charge_of_the_bound_molecule_e": -0.03, "binding_energy_eV": {"r²SCAN+rVV10": -0.81, "rev-vdW-DF2": -0.7, "optB88-vdW": -0.93, "HSE06-D3(BJ)": -0.91, "ωB97M-V": -0.87, "spread": "0.23 eV (28%)"}, "vibrations": "calculated", "desorption": {"log10_prefactor_per_second_at_250_C": 17.7, "log10_rate_constant_per_second": {"r²SCAN+rVV10": [9.3, 10.9, 12.0], "rev-vdW-DF2": [10.6, 12.0, 12.9], "optB88-vdW": [7.9, 9.8, 11.0], "HSE06-D3(BJ)": [8.2, 11.2], "ωB97M-V": [8.6, 10.4, 11.5]}}}, "fastest_reaction_by_r²SCAN+rVV10_at_250_C": {"equation": "RuCpEt(CO)₂ → RuC₉H₁₀O₂*, with new covalent bonds", "doubts": ["Some of these results are doubtful; see the notes after them."], "sort": "a reaction in which the face's Si–N bond parts", "lengths_at_its_top_Å": {"Si–N, parting": 1.85, "O–Si, forming": 2.31, "C–N, forming": 1.51}, "bader_charge_of_the_gas's_atoms_at_its_end_e": -0.51, "barrier_eV": {"r²SCAN+rVV10": 1.17, "rev-vdW-DF2": 1.09, "optB88-vdW": 1.16, "HSE06-D3(BJ)": 1.18, "ωB97M-V": 1.31, "spread": "0.22 eV (19%)"}, "top_eV": {"r²SCAN+rVV10": 0.36, "rev-vdW-DF2": 0.39, "optB88-vdW": 0.23, "HSE06-D3(BJ)": 0.27, "ωB97M-V": 0.44, "spread": "0.21 eV (58%)"}, "vibrations": "calculated", "log10_prefactor_per_second_at_250_C": 11.1, "notes_on_the_results": {"doubts": ["By r²SCAN+rVV10 at 250 °C its product mostly falls back, so its rate rests on the assumed further step, and would be higher if that is quicker."]}}, "log10_rate_of_the_fastest_reaction_per_site_per_second": {"r²SCAN+rVV10": [-7.7, -7.7, -8.3], "rev-vdW-DF2": [-8.2, -9.3, -8.4], "optB88-vdW": [-6.3, -7.2, -6.3], "HSE06-D3(BJ)": [-6.7, -6.9, -7.8], "ωB97M-V": [-8.6, -8.3, -9.3], "spread": [2.4, 3.0]}, "other_reactions": [{"equation": "N–H* + RuCpEt(CO)₂ → N–RuEt(CO)₂* + CpH", "r²SCAN+rVV10": {"reaction_energy_with_the_by_product_in_the_gas_eV": 1.13}}, {"equation": "N–H* + RuCpEt(CO)₂ → N–Ru(C₅H₅)(CO)₂* + C₂H₆", "r²SCAN+rVV10": {"top_eV": 1.43, "reaction_energy_with_the_by_product_in_the_gas_eV": 0.97, "the_same_with_the_product_settled_to_a_lower_form_which_the_rates_do_not_use_eV": 0.62}}, {"equation": "RuCpEt(CO)₂ → Ru(C₅H₅)Et(CO)* + CO", "doubts": ["Its top is the highest structure on the lowest way through all that DFT's search calculated, and may be no true saddle."], "r²SCAN+rVV10": {"top_eV": 1.41, "reaction_energy_with_the_by_product_in_the_gas_eV": 0.75}}], "notes_on_the_results": {"doubts": ["D3's coefficients for Ru switch near these structures, by a step of about 0.13 eV for each such atom, so HSE06-D3(BJ)'s values are less sure."]}}}, "inhibitor_on_the_clean_surfaces": {"TiN(100)": {"cell": "1.16 nm², 104 atoms before the gas, 3×3 k-points and 510 eV", "whole_molecule": {"held_by": "2 bonds between its N and the face's Ti", "shortest_distances_Å": {"its N to the face's Ti": 2.5}, "its_most_stretched_bond": "Si–N, by 4%", "bader_charge_of_the_bound_molecule_e": -0.07, "binding_energy_eV": {"r²SCAN+rVV10": -1.43, "rev-vdW-DF2": -1.17, "optB88-vdW": -1.4, "spread": "0.26 eV (18%)"}, "vibrations": "calculated", "desorption": {"log10_prefactor_per_second_at_250_C": 20.5, "log10_rate_constant_per_second": {"r²SCAN+rVV10": [4.8, 7.8, 9.8], "rev-vdW-DF2": [7.9, 10.3, 11.9], "optB88-vdW": [5.2, 8.2, 10.1], "spread": [3.1, 2.5, 2.1]}}}, "fastest_reaction_by_r²SCAN+rVV10_at_250_C": {"equation": "SiMe₂(NMe₂)₂ → SiMe₂(NMe₂)* + NMe₂*", "doubts": ["Some of these results are doubtful; see the notes after them."], "sort": "scission of its Si–NMe₂ bond", "lengths_at_its_top_Å": {"Si–N, parting": 2.28}, "bader_charge_of_the_gas's_atoms_at_its_end_e": 0.17, "barrier_eV": {"r²SCAN+rVV10": 0.98, "rev-vdW-DF2": 0.99, "optB88-vdW": 1.02, "spread": "0.04 eV (4%)"}, "top_eV": {"r²SCAN+rVV10": -0.45, "rev-vdW-DF2": -0.18, "optB88-vdW": -0.37, "spread": "0.27 eV (60%)"}, "reaction_energy_eV": {"r²SCAN+rVV10": -1.52, "rev-vdW-DF2": -1.19, "optB88-vdW": -1.42, "spread": "0.33 eV (22%)"}, "vibrations": "calculated", "log10_prefactor_per_second_at_250_C": 11.1, "notes_on_the_results": {"doubts": ["Its reaction energy is that of a lower form of the product, to which no way was calculated."]}}, "log10_rate_of_the_fastest_reaction_per_site_per_second": {"r²SCAN+rVV10": [-0.4, -0.8, -2.6], "rev-vdW-DF2": [-2.9, -3.6, -5.2], "optB88-vdW": [-1.0, -1.6, -3.3], "spread": [2.5, 2.8, 2.6]}, "other_reactions": [{"equation": "SiMe₂(NMe₂)₂ → C₆H₁₇N₂Si* + H*, by C–H scission, with the H going to the face's N", "r²SCAN+rVV10": {"reaction_energy_eV": -0.26}, "notes_on_the_results": {"doubts": ["At 250 °C its product mostly falls back."]}}, {"equation": "SiMe₂(NMe₂)₂ → C₆H₁₇N₂Si* + H*, by C–H scission, on the face's metal atoms", "r²SCAN+rVV10": {"top_eV": 0.14, "reaction_energy_eV": -1.25}}]}, "Si₃N₄": {"cell": "1.16 nm², 105 atoms before the gas, 1×1 k-points and 510 eV", "whole_molecule": {"held_by": "1 hydrogen bond between its N and the face's H", "shortest_distances_Å": {"its N to the face's H": 2.31}, "bader_charge_of_the_bound_molecule_e": 0.0, "binding_energy_eV": {"r²SCAN+rVV10": -0.75, "rev-vdW-DF2": -0.66, "optB88-vdW": -0.92, "HSE06-D3(BJ)": -0.81, "ωB97M-V": -0.87, "spread": "0.26 eV (35%)"}, "vibrations": "calculated", "desorption": {"log10_prefactor_per_second_at_250_C": 18.2, "log10_rate_constant_per_second": {"r²SCAN+rVV10": [10.6, 12.0, 13.0], "rev-vdW-DF2": [11.7, 12.9, "at once"], "optB88-vdW": [8.6, 10.4, 11.7], "HSE06-D3(BJ)": [9.9, 11.5, 12.5], "ωB97M-V": [9.2, 11.0, 12.1], "spread": [3.1, 2.5, null]}}}, "fastest_reaction_by_r²SCAN+rVV10_at_250_C": {"equation": "N–H* + SiMe₂(NMe₂)₂ → N–SiMe₂(NMe₂)* + HNMe₂", "sort": "exchange of its NMe₂ with the face's N–H", "lengths_at_its_top_Å": {"N–H, parting": 1.69, "H–N, forming": 1.07, "Si–N, forming": 2.45}, "barrier_eV": {"r²SCAN+rVV10": 1.43, "rev-vdW-DF2": 1.38, "optB88-vdW": 1.43, "HSE06-D3(BJ)": 1.43, "ωB97M-V": 1.49, "spread": "0.11 eV (8%)"}, "top_eV": {"r²SCAN+rVV10": 0.68, "rev-vdW-DF2": 0.72, "optB88-vdW": 0.5, "HSE06-D3(BJ)": 0.61, "ωB97M-V": 0.62, "spread": "0.22 eV (32%)"}, "reaction_energy_with_the_by_product_in_the_gas_eV": {"r²SCAN+rVV10": -0.47, "rev-vdW-DF2": -0.41, "optB88-vdW": -0.56, "HSE06-D3(BJ)": -0.62, "ωB97M-V": -0.55, "spread": "0.21 eV (45%)"}, "desorption_barrier_of_the_by_product_eV": {"r²SCAN+rVV10": 0.43, "rev-vdW-DF2": 0.41, "optB88-vdW": 0.52, "HSE06-D3(BJ)": 0.48, "ωB97M-V": 0.45, "spread": "0.11 eV (26%)"}, "vibrations": "calculated", "log10_prefactor_per_second_at_250_C": 11.3}, "log10_rate_of_the_fastest_reaction_per_site_per_second": {"r²SCAN+rVV10": [-10.9, -9.2, -8.0], "rev-vdW-DF2": [-11.4, -9.6, -8.3], "optB88-vdW": [-8.8, -7.5, -6.6], "HSE06-D3(BJ)": [-10.1, -8.6, -7.5], "ωB97M-V": [-10.3, -8.7, -7.6], "spread": [2.6, 2.1]}}}, "inhibitor_layers": {"TiN(100)": {"form": "a layer of SiC₄H₁₂N and C₂H₆N from SiMe₂(NMe₂)₂, held by Si–N and N–Ti bonds (SiMe₂(NMe₂)₂ → SiC₄H₁₂N* + C₂H₆N*)", "molecules_in_the_cell": 2, "molecules_per_nm2": 1.1, "height_Å": 4.0, "bonds_to_the_face_of_its_largest_fragment": {"Si–N": {"for_each_molecule": 1.0, "mean_Å": 1.73}, "N–Ti": {"for_each_molecule": 1.0, "mean_Å": 2.36}}, "share_of_the_face_hidden_from_above": 0.72, "widest_opening_from_above_Å": 2.9, "widest_opening_with_one_missing_Å": 9.0, "energy_of_adding_the_first_eV": {"r²SCAN+rVV10": -1.53, "rev-vdW-DF2": -1.19, "optB88-vdW": -1.41, "spread": "0.34 eV (22%)"}, "loss_by_heat": {"equation": "C₄H₁₂NSi* → CH₃* + C₃H₉NSi*", "doubts": ["Only the scission of one of each molecule's Si–C bonds was searched. Its other bonds may part far sooner.", "Some of these results are doubtful; see the notes after them."], "top_eV": {"r²SCAN+rVV10": 1.71, "rev-vdW-DF2": 1.73, "optB88-vdW": 1.75, "spread": "0.04 eV (2%)"}, "reaction_energy_eV": {"r²SCAN+rVV10": 1.44, "rev-vdW-DF2": 1.49, "optB88-vdW": 1.44, "spread": "0.05 eV (3%)"}, "vibrations": "calculated and estimated", "log10_rate_of_crossing_its_top_per_molecule_per_second": {"r²SCAN+rVV10": [-7.1, -3.3, -0.7], "rev-vdW-DF2": [-7.4, -3.5, -0.9], "optB88-vdW": [-7.6, -3.6, -1.0], "spread": [0.5, 0.3, 0.3]}, "notes_on_the_results": {"doubts": ["By r²SCAN+rVV10 at 250 °C its product mostly falls back, so its rate of crossing is an upper limit on its decomposing by this path.", "In C₄H₁₂NSi* → CH₃* + C₃H₉NSi* nothing was followed to the gas. Its products lie where the path ended, which may be far above their lowest places. So the molecule may decompose nearly as fast as it crosses that top."]}}, "loss_by_H₂": {"equation": "C₄H₁₂NSi* + H₂ → C₄H₁₃NSi + H*", "top_eV": {"rev-vdW-DF2": 2.22, "optB88-vdW": 2.23}, "reaction_energy_with_the_by_product_in_the_gas_eV": {"r²SCAN+rVV10": 2.09, "rev-vdW-DF2": 1.86, "optB88-vdW": 2.05, "spread": "0.23 eV (11%)"}, "vibrations": "calculated", "log10_rate_per_molecule_per_second": {"r²SCAN+rVV10": [-24.6, -19.1, -15.4], "rev-vdW-DF2": [-23.7, -18.4, -14.8], "optB88-vdW": [-23.7, -18.4, -14.8], "spread": [0.9, 0.7, 0.6]}, "notes_on_the_results": {"doubts": ["Bonds other than its own changed too, and the energies include that."]}}}, "Si₃N₄": {"no_layer": "No layer was built, since by r²SCAN+rVV10 the whole molecule leaves within a second even at 100 °C, and no reaction that was found would leave a lasting product within an hour at 1 kPa and up to 400 °C."}}, "comparison": {"about": "These are calculated steps on ideal slabs, and no forecast of whether or where a film grows, even where the methods agree. A rule that we built on such steps called 22 of 50 published cases of selective deposition rightly (44%), where always saying “no selectivity” gets 25. What follows comes from the same states as the rates above. The precursor's uptake is how often an empty site gains it for at least a second. Where the bound molecule stays that long, every collision is assumed to count, less any that a calculated saddle before that state turns back. Otherwise it's the collisions times the chance of its likeliest reaction that leaves its central atom there. It has a range where a product can fall back or carry that atom off, or where the whole molecule, if it ignored its neighbours, would fill most sites but leaves within a second, as the further step that uses that state up takes a second or no time. Where r²SCAN+rVV10 has a by-product leave within that second, its calculated exit is the further step, and gives no range. By our own criterion the inhibitor stays where a lone molecule takes the layer's form within 100 s at 100 Pa, and then can't return to the gas within a second. A form that loses an H to a metal, or an acidic one to a bare metallic nitride's N or a metal's adsorbed O (whose hop to the metal is assumed), stays instead unless it's over 0.2 eV uphill in free energy, with that H adsorbed or gone as H₂ at 0.1 Pa, and always where we lack the H's energy. The layer is then taken to be complete, unless heat removes one of its molecules, or takes one over the top of a scission on a metal (other than a β hydrogen's), within a second, which may only thin it, and the precursor then has no rate. Nor has it where a form that wouldn't last crosses such a top, or loses one of two fragments other than H, sooner than it returns to the gas. Otherwise, where no form stays the surface is taken to be clean, though a few molecules may still break there, and where only another form does, whose layer wasn't calculated, the precursor has no rate. A layer is full by our own cut-off on what a further molecule gains, and a missing molecule's site is as it was before the inhibitor came. Further bonds, cross-links and reactions of a molecule's leftover ligands are left out, and only a few sorts of loss were searched. A form that has given off a by-product is assumed not to return, though on a hydroxylated oxide it might, by taking a neighbouring OH's proton.", "the_inhibitor's_fate": {"TiN(100)": {"note": "These leave out a possible way of decomposing, which wasn't searched.", "r²SCAN+rVV10": ["stays", "stays", "doesn't stay"], "rev-vdW-DF2": ["reacts too slowly to stay", "doesn't stay", "doesn't stay"], "optB88-vdW": ["stays", "stays", "doesn't stay"]}, "Si₃N₄": {"r²SCAN+rVV10": ["reacts too slowly to stay", "reacts too slowly to stay", "reacts too slowly to stay"], "rev-vdW-DF2": ["reacts too slowly to stay", "reacts too slowly to stay", "reacts too slowly to stay"], "optB88-vdW": ["reacts too slowly to stay", "reacts too slowly to stay", "reacts too slowly to stay"], "HSE06-D3(BJ)": ["reacts too slowly to stay", "reacts too slowly to stay", "reacts too slowly to stay"], "ωB97M-V": ["reacts too slowly to stay", "reacts too slowly to stay", "reacts too slowly to stay"]}}, "log10_of_the_precursor's_uptake_on_TiN(100)_over_that_on_Si₃N₄": {"without the inhibitor": {"r²SCAN+rVV10": [11.9, "10.4 to 11.8", "8.4 to 12.1"], "rev-vdW-DF2": ["8.5 to 10.5", "7.1 to 10.6", "6.0 to 8.1"], "optB88-vdW": ["9.4 to 10.5", "7.9 to 9.7", "6.9 to 8.2"], "spread": [3.4, 3.3, 4.0]}}, "at_250_C": {"the inhibitor": "By r²SCAN+rVV10, on TiN(100) the inhibitor stays, and on Si₃N₄ it reacts too slowly to stay. On TiN(100) the layer may decompose far sooner than calculated, by a scission that wasn't searched. On TiN(100) each of its molecules keeps a reactive group on its Si, whose further reactions are left out. By rev-vdW-DF2, on TiN(100) it doesn't stay.", "without the inhibitor": "By r²SCAN+rVV10, on TiN(100) the precursor is taken up by reacting (RuCpEt(CO)₂ → Ru(C₅H₅)(CO)₂* + Et*), at about 10^3 s⁻¹, or at about 10^4 s⁻¹ if the whole molecule, which fills most sites but leaves within a second, is used up at once. On TiN(100) that uptake is an empty site's, but most sites hold the whole molecule, and so react at about 10^1 s⁻¹. On Si₃N₄ the precursor is taken up by reacting (RuCpEt(CO)₂ → RuC₉H₁₀O₂*, with new covalent bonds), at about 10^-8 s⁻¹. Its calculated uptake is at least tenfold faster on TiN(100) by all 3 methods."}}, "run_times": {"about": "Measured hours of all the calculations that this pair draws on, most of which other records share. A card is a GPU.", "programs": ["dft", "dft", "PET-MAD-S 1.6.0", "dft-python", "simple-dftd3 1.7"], "r²SCAN+rVV10": {"core_hours": 2933.72, "card_hours": 1.16}, "rev-vdW-DF2": {"core_hours": 267.76}, "optB88-vdW": {"core_hours": 256.52}, "HSE06-D3(BJ)": {"core_hours": 7.2, "card_hours": 0.1}, "ωB97M-V": {"core_hours": 24.15, "card_hours": 0.19}, "searches, and other runs": {"core_hours": 788.69, "card_hours": 0.34}}}